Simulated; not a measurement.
{"formula": "Pb7SBr12", "space_group": "R-3", "property": "Bader charges", "method": {"name": "r²SCAN+rVV10, with Bader's analysis of the density", "program": "our DFT code", "known_error": "In our tests on over 100 crystals, our DFT code's and VASP's mean charges of an element differed by 0.01 e in the median, and by about 0.3 e at most, in perchlorates, where our DFT code's match a calculation with all the electrons."}, "notes": ["A Bader charge is not an oxidation state: in a salt it's usually smaller, and in an alloy it also counts how the atoms share the space.", "Our own script averages the atoms' charges, and gives any maximum of the density on a bond between two like atoms of a non-metal or metalloid to those atoms.", "The values leave out spin–orbit coupling.", "The remaining notes are on the crystal's structure and ground state.", "Without spin–orbit coupling, the gap in r²SCAN+rVV10 of a halide of Tl or Pb is typically about 10% too narrow.", "With spin–orbit coupling a gap in r²SCAN+rVV10 is usually too narrow, so it needn't be nearer the real one than the gap without."], "structure": {"cell": {"a": 15.283, "c": 10.631}, "sites": [["Pb", "3a", 0, 0, 0], ["Pb", "18f", 0.0488, 0.1793, 0.3354], ["S", "3b", 0, 0, 0.5], ["Br", "18f", 0.0257, 0.591, 0.1611], ["Br", "18f", 0.0472, 0.1789, 0.8317]], "relaxed_in": "r²SCAN+rVV10", "starting_structure": "a calculated one from the Alexandria database"}, "values": {"mean_charges_e": {"Pb": 1.17, "S": -1.08, "Br": -0.59}, "mean_basin_volumes_Å3": {"Pb": 25.0, "S": 29.7, "Br": 41.2}}, "ground_state": {"method": "r²SCAN+rVV10", "program": "our DFT code", "energy_above_hull_meV_per_atom": 61, "magnetic_order": "none"}, "notes_on_the_results": {"notes": ["The basins leave out 3% of the cell, where the density is under 0.001 electrons per bohr³."]}, "run_times": {"this_property": ["Our DFT code, r²SCAN+rVV10 single point with Bader charges (20 atoms, 4×4×4 k-mesh): 8 s on 16 vCPUs (AMD EPYC)."]}}